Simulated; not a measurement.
{"formula": "Mn2GeO4", "space_group": "Pbam", "property": "lattice thermal conductivity", "of": {"temperature_K": 600}, "method": {"name": "the phonons' Boltzmann equation with three-phonon, four-phonon and isotope scattering but none by spins, and wave-like tunnelling between branches, on forces from r²SCAN+U", "program": "The DFT code, phono3py 4.13 and FourPhonon 1.3, with our own scripts for the force constants", "known_error": "In our test of r²SCAN near 300 K on 7 crystals with such strongly damped phonons, it was typically a factor of 1.4 from the measured value, and mostly too low. None of those was a metal or a magnet, or held hydrogen."}, "notes": ["The conductivity is a mean over directions, for the perfect lattice as it is at 0 K, whether or not that survives to this temperature.", "The force constants were fitted to the forces in 50 randomly displaced supercells, with Born charges found by perturbation theory with PBEsol+U, on the crystal as relaxed in that, with a U of 3.9 eV on Mn.", "The forces are those of the antiferromagnetic state that was calculated, at 0 K. Heat that the spins carry is left out, and so is their scattering of phonons. That scattering would lower the lattice's part, above all where the spins are disordered. In our test at 300 K, MnF₂, MnO and MnTe, and NiO and Fe₂O₃ with a U, came out at 0.7 to 1.4 times their measured conductivities, but Cr₂O₃ at 3.4 times.", "The strongest bonds set the cubic forces' share, which says little of a loosely held atom.", "The carriers' medians are weighted by the heat that each mode carries, and that of the free path needn't be the product of the other two. These medians follow whichever modes still carry the heat, so more scattering can raise them.", "Branches are counted from the lowest at each wavevector.", "The phonons' mesh has 525 wavevectors, and a listed mode's share of the heat is that of all its equivalent wavevectors together. The modes nearest Γ also stand for the longer waves that the mesh misses, so their shares, and those of the lowest frequencies, depend on the mesh.", "Tunnelling between branches is in the conductivity, and is left out of the shares of the heat and of the medians.", "The grains' walls are taken to scatter every phonon. The values by axis within one grain have the bulk crystal's tunnelling.", "An element's sites are numbered in the order in which the structure lists them.", "The heat capacity and the diffusivity too are the vibrations' alone.", "Wavevectors q are in the reciprocal axes of the conventional cell.", "The remaining notes are on the crystal's structure and ground state.", "The measured crystal that matches it was made under high pressure, and may be only metastable at normal pressure.", "A real form can lie above another if it is made at high pressure or temperature. DFT can also misrank two forms, as r²SCAN puts rutile above anatase, and hcp Co above bcc.", "In our tests on oxides of divalent Mn or Ni, the gap in r²SCAN with a U was mostly too narrow, by up to 1.8 eV.", "r²SCAN+U can choose the wrong magnetic order, or give one to a crystal that really has none."], "caution": "Some of these results are doubtful; see the notes after them.", "structure": {"cell": {"a": 5.251, "b": 9.352, "c": 2.943}, "sites": [["Mn", "4g", 0.0609, 0.3235, 0], ["Ge", "2b", 0, 0, 0.5], ["O", "4g", 0.2302, 0.0431, 0], ["O", "4h", 0.1303, 0.8139, 0.5]], "relaxed_in": "r²SCAN+U (U = 1.7 eV on Mn)", "starting_structure": "a measured one from the Crystallography Open Database"}, "values": {"conductivity_W_per_m_K": 4.4, "conductivity_by_axis_W_per_m_K": {"a": 3.8, "b": 3.5, "c": 6.1}, "isotopically_pure_conductivity_W_per_m_K": 4.5, "conductivity_in_100_nm_grains_W_per_m_K": 3.8, "conductivity_by_axis_within_one_100_nm_grain_W_per_m_K": {"a": 3.2, "b": 3.0, "c": 5.2}, "frequency_below_which_heat_is_carried_in_100_nm_grains_cm-1": {"50%": 114, "90%": 331}, "percent_of_heat_by_the_lowest_three_branches_in_100_nm_grains": 50, "lattice_thermal_diffusivity_mm2_per_s": 1.2, "isochoric_heat_capacity_MJ_per_m3_K": 3.74, "heat_carriers": {"median_free_path_nm": 8.7, "median_speed_km_per_s": 3.5, "median_lifetime_ps": 2.0, "percent_of_heat_capacity_that_carries_half_the_heat": 1.2}, "frequency_below_which_heat_is_carried_cm-1": {"50%": 95, "90%": 301}, "percent_of_heat_by_frequency_cm-1": {"0 to 50": 16, "50 to 100": 36, "100 to 150": 17, "150 to 200": 11, "200 to 250": 6, "250 to 300": 3, "300 to 350": 3, "350 to 400": 2, "400 to 450": 2, "over 450": 4}, "percent_of_heat_by_branch": {"1": 15, "2": 20, "3": 22, "4": 5, "5": 5, "6": 3, "7 to 42": 30}, "modes_that_carry_the_most_heat": [{"branch": 3, "at": "q = (0, 0, 1/15)", "equivalent_wavevectors": 2, "frequency_cm-1": 57, "speed_km_per_s": 7.4, "lifetime_ps": 15, "percent_of_heat": 4.2}, {"branch": 3, "at": "q = (1/7, 0, 0)", "equivalent_wavevectors": 2, "frequency_cm-1": 70, "speed_km_per_s": 7.5, "lifetime_ps": 7.8, "percent_of_heat": 2.9}, {"branch": 2, "at": "q = (1/7, 0, 1/15)", "equivalent_wavevectors": 4, "frequency_cm-1": 53, "speed_km_per_s": 4.6, "lifetime_ps": 12, "percent_of_heat": 2.5}, {"branch": 3, "at": "q = (0, 1/5, 0)", "equivalent_wavevectors": 2, "frequency_cm-1": 46, "speed_km_per_s": 6.4, "lifetime_ps": 12, "percent_of_heat": 2.4}, {"branch": 2, "at": "q = (1/7, 1/5, 1/15)", "equivalent_wavevectors": 8, "frequency_cm-1": 60, "speed_km_per_s": 4.4, "lifetime_ps": 6.8, "percent_of_heat": 2.3}, {"branch": 2, "at": "q = (0, 1/5, 1/15)", "equivalent_wavevectors": 4, "frequency_cm-1": 39, "speed_km_per_s": 3.6, "lifetime_ps": 17, "percent_of_heat": 2.0}, {"branch": 3, "at": "q = (1/7, 1/5, 0)", "equivalent_wavevectors": 4, "frequency_cm-1": 85, "speed_km_per_s": 7.0, "lifetime_ps": 3.9, "percent_of_heat": 1.9}, {"branch": 3, "at": "q = (0, 1/5, 1/15)", "equivalent_wavevectors": 4, "frequency_cm-1": 74, "speed_km_per_s": 7.0, "lifetime_ps": 4.2, "percent_of_heat": 1.9}], "heat_capacity_weighted_anharmonic_linewidth_percent_of_frequency": 5.2, "cubic_forces_at_classical_thermal_displacements_percent_of_harmonic": 20, "four_phonon_percent_of_heat_carrying_phonons_scattering": 10, "tunnelling_percent_of_conductivity": 18}, "ground_state": {"method": "r²SCAN+U", "program": "dft", "energy_above_hull_meV_per_atom": 17, "magnetic_order": "antiferromagnetic"}, "notes_on_the_results": {"notes": ["The conductivity would be 10% higher without four-phonon scattering, and 1% lower in the relaxation-time approximation.", "Our own correction for the longest sound waves, which phono3py's mesh samples poorly, gives 11% of the conductivity.", "Tunnelling isn't calculated again for the mean values without four-phonon scattering, with one isotope of each element and in grains, but is held at 0.79 W/(m K).", "By the fitted force constants, the lowest optical mode at Γ is 117 cm⁻¹, moving the atoms mostly along c, with 68% of its kinetic energy on Ge and 24% on O (16% on O1); and the lowest mode of the waves that double the cell, at q = (0, 1/2, 0), is 67 cm⁻¹, moving the atoms mostly along a, with 47% of its kinetic energy on Mn, 28% on Ge and 26% on O (13% on O2 and 12% on O1).", "At 600 K its phonons are strongly damped. Heat then also shifts their frequencies, which is left out, and can change the value by a third or more.", "A separate calculation of its harmonic spectrum, by frozen waves, found no imaginary mode at its own wavevectors.", "The remaining notes are on the crystal's structure and ground state.", "The crystal lies 17 meV per atom above another structure of this formula, a measured one (COD 9000261) in space group Imma.", "In rougher runs, whose k-points may differ, another magnetic order has nearly the lowest one's energy, and a gap in r²SCAN+U that is about 0.7 eV wider."]}, "run_times": {"this_property": ["Drawing of randomly displaced supercells: 3 s on 4 vCPUs (AMD EPYC).", "r²SCAN+U single point, 54 runs (spin-polarised): from 35 s (84 atoms, 2×2×2 k-mesh) to 3.9 min (140 atoms, 6 k-points) on 16 vCPUs, summing to 74 min.", "PBEsol+U single point, 2 runs (28 atoms, spin-polarised): 22 s (144 k-points) and 26 s (36 k-points) on 4 vCPUs.", "PBEsol+U relaxation (28 atoms, 36 k-points, spin-polarised, 5 steps): 43 s on 4 vCPUs (Intel Xeon Platinum 8488C).", "PBEsol+U single point with band energies (28 atoms, 144 k-points, bands at 73 k-points, spin-polarised): 4 s on one H100 GPU.", "PBEsol+U single point with band energies (28 atoms, 144 k-points, bands at 11 k-points, spin-polarised): 28 s on 4 vCPUs (Intel Xeon 6975P-C).", "PBEsol+U DFPT permittivity and Born charges with their ground state (28 atoms, 72 k-points, 480-point k-mesh for the field's response in a reduced basis, spin-polarised): 6.4 min on 32 vCPUs (AMD EPYC).", "phono3py and FourPhonon, phonon Boltzmann transport with three-phonon scattering and randomly sampled four-phonon processes, after a fit of force constants to given forces (14 atoms, 525 three-phonon q-points): 3.5 min on 16 vCPUs (Intel Xeon).", "Together these used 24 vCPU-hours and 4 s of an H100."]}}